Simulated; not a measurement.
{"formula": "La2Pd3Ga5", "space_group": "Ibam", "property": "orbital make-up of the electronic states", "method": {"name": "r²SCAN, with Löwdin's projections of the states", "program": "our DFT code", "known_error": "In our tests on 61 crystals, our DFT code and VASP agreed within 0.05 eV on a centre and 1 point on a share nine times in ten, but another choice of orbitals often changes a share by 10 to 60% of itself, and typically moves a centre by 0.1 eV, or by 0.3 for an early metal's d and 0.7 for a metal's p."}, "notes": ["Our DFT code projects the states on free atoms' orbitals, made orthogonal by Löwdin's method, and our own script averages over energy, so counts and shares are approximate.", "A shell's centre is the mean energy of the middle 80% of its filled states, over all its element's atoms, and its marks are the means around their 10% and 90% points. Its count includes its share of the bonds, so a formally empty shell has one too.", "Energies are from the Fermi level, and states are counted down to −12 eV, or −17 for La 5d, Ga 4s and Ga 4p. A shell may have gaps between its marks, so its centre is a mean and needn't be a level. Weight in a distant band can pull a mark far out, and the centre too.", "Densities of states are of both spins, and are converged to about 5%, except beside narrow peaks and in dips. Those at the Fermi level are averaged over about 0.1 eV, so beside a steep edge they take in its tail.", "The rest of the states lies in shells that aren't named, such as most elements' outer s, or in no orbital, as between the atoms. Most metals' empty p shells aren't projected on, so their neighbours' counts and shares take in part of that weight.", "The d shell of La is wide enough to take in part of the neighbours' states, so its weight in the filled states and at the Fermi level can be too high.", "The f shell of La is empty in the free atom, so its count is mixed in from other states, and its weight in the filled states and at the Fermi level depends much on the projection."], "values": {"filled_shells": {"La 5d": {"electrons_per_atom": 2.1, "centre_eV": -2.39, "lower_mark_eV": -6.7, "upper_mark_eV": -0.3}, "La 4f": {"electrons_per_atom": 0.2, "centre_eV": -1.75, "lower_mark_eV": -4.8, "upper_mark_eV": -0.2}, "Pd 4d": {"electrons_per_atom": 9.2, "centre_eV": -3.45, "lower_mark_eV": -4.7, "upper_mark_eV": -2.1}, "Ga 4s": {"electrons_per_atom": 1.1, "centre_eV": -6.42, "lower_mark_eV": -8.9, "upper_mark_eV": -1.9}, "Ga 4p": {"electrons_per_atom": 2.1, "centre_eV": -2.79, "lower_mark_eV": -6.8, "upper_mark_eV": -0.5}}, "states_at_the_fermi_level_per_eV_per_atom": 0.56, "mean_states_per_eV_per_atom_in_ranges_from_the_fermi_level": {"−1.5 to 0 eV": 0.53, "−0.3 to 0 eV": 0.53, "0 to 0.3 eV": 0.44, "0 to 1.5 eV": 0.4}, "shares_at_the_fermi_level_percent": {"Ga 4p": 42, "La 5d": 30, "Pd 4d": 16, "Ga 4s": 4, "La 4f": 4, "the rest": 5}, "states_at_the_fermi_level_per_eV_per_atom_of_its_element": {"La 5d": 0.83, "La 4f": 0.099, "Pd 4d": 0.31, "Ga 4s": 0.041, "Ga 4p": 0.47}}, "structure": {"cell": {"a": 10.416, "b": 12.782, "c": 5.871}, "sites": [["La", "8j", 0.2265, 0.3658, 0], ["Pd", "4a", 0, 0, 0.25], ["Pd", "8j", 0.1023, 0.6405, 0], ["Ga", "4b", 0.5, 0, 0.25], ["Ga", "8g", 0, 0.2151, 0.25], ["Ga", "8j", 0.1567, 0.1022, 0]], "relaxed_in": "r²SCAN", "starting_structure": "a calculated one from the Alexandria database"}, "ground_state": {"method": "r²SCAN", "program": "our DFT code", "energy_above_hull_meV_per_atom": 0, "magnetic_order": "none"}, "notes_on_the_results": {"notes": ["Within 1.5 eV of the Fermi level the density of states, per eV and atom and averaged over about 0.1 eV, is highest (0.65) at −1.20 eV. Within 1.5 eV of the Fermi level it is lowest (0.29) at +1.00 eV."]}, "run_times": {"this_property": ["Our DFT code, r²SCAN single point with density of states (20 atoms, 7×7×7 k-mesh, 13×13×13 k-mesh for the density of states): 4.0 min on 16 vCPUs (Intel Xeon)."]}}